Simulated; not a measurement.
{"material": "A free film of anatase (I4₁/amd) TiO2 with (100) faces, 8 layers of cations thick, in a 2×1 cell, at its crystal's own lattice, with 2 × (3 O replaced by 2 N) on each face of the cell", "series": ["A free film of anatase (I4₁/amd) TiO2 with (100) faces, 8 layers of cations thick, in a 2×1 cell, at its crystal's own lattice, with both faces ended alike. What changes is the ending."], "method": "Plane-wave PAW DFT in VASP 6.6.1, with static nuclei and a 600 eV cutoff, on a neutral periodic film of Ti32O52N8 with 14 Å of vacuum and a dipole correction. It was cut from the crystal's r²SCAN+rVV10 structure (indexed on a cell of 3.775, 3.775 and 9.530 Å at 90.0°, 90.0° and 90.0°), with a face of 7.549 × 9.530 Å at 90.0°. Energies are on a 2×1 k-mesh that is shifted off Γ. Levels are on a 2×2 one with Γ, which can miss a band's edge, and so are HSE06's energies, as differences from r²SCAN+rVV10's. One-shot HSE06 is HSE06's energy and levels on r²SCAN+rVV10's orbitals, without self-consistency. There is no vibrational energy, substrate or electrode. The learned potential PET-MAD, with an electrostatic term of ours, relaxed 1086 arrangements of a face on 1 cut of the crystal, with the inside held, and then 48 whole films. With its steps, r²SCAN+rVV10 relaxed 6 structures, and this is the lowest that keeps the phase. The others ended +0.20, +0.22, +0.38, +0.44 and +0.56 eV from it. No larger cell was searched, and no other phase unless the film fell into it. Its cations were cut only as they can be in the face's smallest cell. Every atom was free, with no symmetry. The other functionals' values are single points on that structure and on its crystal's. By our own marks, a film keeps its phase if at most a twentieth of its middle layers' bonds break, as few are new, and as vectors they lie within 0.35 Å of the crystal's on average. A bond that moves by over 1.2 Å counts as broken.", "known_errors": ["We have no measured energy for this sort of ending.", "The crystals' ionisation energies in HSE06, one-shot or self-consistent, against 9 from photoemission on oxides and GaN: 7% off on average (our mark is 10%), and 3 are too large in size; the changes between them are 71% off (mark 50%), and 24 of 27 go the right way. This missed our marks.", "A search with twice the effort, from another seed, found a lower form, by over 0.02 J/m², in 3 of 34 films with an ending or moved ions that keep their phase. The largest gain was 0.09 J/m², or 8% of their mean surface energy.", "The records give the forms so found, but a film with no such start may have missed as much.", "In PBEsol, Quantum ESPRESSO's energies for each area differ from VASP's by 1.1% on average, in 82 of our bare films.", "On average over the 83 of our bare TiO2 films that had both, one-shot HSE06 differs from self-consistent HSE06 by 1.2% in the energy for each area, -0.04 eV (-0.4%) in the ionisation energy and +0.40 eV (+10.1%) in the gap.", "All these functionals put the anatase, brookite and α-PbO₂-type crystals under rutile, but calorimetry has the first two 27 and 7 meV per cation over it (Ranade et al., 2002), so comparisons of TiO2's phases are biased against rutile."], "thickness_at_the_crystal's_density_nm": 1.51, "r²SCAN+rVV10_phase": "Of the 120 bonds that its middle has as cut, it has broken 0, and it has made 0 new. As vectors they lie 0.15 Å from the crystal's. The coordination there is 5.9. So it keeps its phase.", "energies": {"about": "The film's energy over that of its crystal and the gases, for the area of its two faces, so it's their mean. The cell takes up 8 NH3 and gives off 12 H2O, as free molecules at 0 K.", "surface_energy_J_per_m2": {"r²SCAN+rVV10": 3.174, "r²SCAN": 2.942, "PBEsol": 2.68, "LDA": 3.072, "one-shot HSE06": 2.68, "spread_as_percent_of_the_main_value": 16}, "the_compound's_usual_phase": "rutile (P4₂/mnm)", "the_film's_energy_over_that_phase's_crystal_and_the_gases_meV_per_cation": {"r²SCAN+rVV10": 886.4, "r²SCAN": 783.2, "PBEsol": 688.7, "LDA": 826.3, "one-shot HSE06": 661.5}, "its_own_crystal's_part_of_that_meV_per_cation": {"r²SCAN+rVV10": -4.3, "r²SCAN": -42.5, "PBEsol": -63.4, "LDA": -35.8, "one-shot HSE06": -90.5}, "coverage": "2.78 × (3 O replaced by 2 N) per nm²", "energy_of_the_change_from_the_bare_film_eV": {"for": "each (3 O replaced by 2 N)", "r²SCAN+rVV10": 4.95, "r²SCAN": 4.847, "PBEsol": 4.462, "LDA": 4.861, "one-shot HSE06": 4.471, "methods_agree_on_the_sign": "yes"}}, "r²SCAN+rVV10_stress": {"about": "The film's stress beyond its crystal's, as the mean of its two faces. It's positive where a face would shrink, and x is along the cell's first axis.", "surface_stress_N_per_m": {"xx": 3.65, "yy": 0.32, "xy": 0.0}}, "levels_eV": {"the_top's_vacuum_over_the_bottom's": {"r²SCAN+rVV10": 0.0, "r²SCAN": 0.0, "PBEsol": 0.0, "LDA": 0.0}, "about_the_edges": "Against the vacuum beside each face. The film's own edges are its last filled and first empty levels, wherever in the film they lie. The crystal's edges are those of the bulk, placed by the mean potential at the middle layers' cations, so they leave out surface states and confinement.", "the_film's_own_edges": {"r²SCAN+rVV10": {"top": {"ionisation_energy": 6.13, "electron_affinity": 3.99}, "bottom": {"ionisation_energy": 6.14, "electron_affinity": 3.99}, "gap": 2.15}, "one-shot HSE06": {"top": {"ionisation_energy": 6.63, "electron_affinity": 3.16}, "bottom": {"ionisation_energy": 6.64, "electron_affinity": 3.16}, "gap": 3.47}}, "the_crystal's_edges": {"r²SCAN+rVV10": {"top": {"ionisation_energy": 6.76, "electron_affinity": 4.21}, "bottom": {"ionisation_energy": 6.77, "electron_affinity": 4.22}, "gap": 2.55}, "one-shot HSE06": {"top": {"ionisation_energy": 7.46, "electron_affinity": 3.4}, "bottom": {"ionisation_energy": 7.46, "electron_affinity": 3.4}, "gap": 4.06}}, "change_in_the_crystal's_ionisation_energy_from_the_bare_film_as_the_faces'_mean": {"r²SCAN+rVV10": -0.65, "one-shot HSE06": -0.64, "methods_agree_on_the_sign": "yes"}}, "r²SCAN+rVV10_structure": {"about": "Coordinations are Hoppe's effective ones, with their weighted bond lengths. An anion's charge is Bader's, with its hydrogens'. A face's anions are those down to 1.2 Å under its outer layer of cations.", "space_group_within_0.05_A": "P2/m", "its_cut_leaves_two_like_faces": true, "the_crystal": {"coordination": 6.0, "bond_A": 1.945, "bader_charge_e": 2.36, "anions": ["8 O on 3 cations at 1.95 Å, -1.18 e"]}, "layers_of_cations_from_the_top": {"coordination": [3.8, 5.2, 5.9, 5.9, 5.9, 5.9, 5.2, 3.8], "bond_A": [1.874, 1.926, 1.959, 1.943, 1.943, 1.959, 1.926, 1.874], "bader_charge_e": [2.12, 2.27, 2.33, 2.36, 2.36, 2.33, 2.27, 2.12]}, "spacings_between_them_A": [1.876, 1.812, 1.971, 1.832, 1.972, 1.812, 1.876], "their_changes_from_the_crystal's_percent": [-0.6, -4.0, 4.5, -2.9, 4.5, -4.0, -0.6], "each_face's_anions_and_any_foreign_ones_inside": {"top": ["2 N on 3 cations at 1.91 Å, -1.43 e", "4 O on 2 cations at 1.89 Å, -1.16 e"], "bottom": ["2 N on 3 cations at 1.91 Å, -1.43 e", "4 O on 2 cations at 1.89 Å, -1.16 e"], "inside": ["4 N on 3 cations at 1.92 Å, -1.42 e"]}, "cell_A": [[7.549, 0.0, 0.0], [0.0, 9.53, 0.0], [0.0, 0.0, 28.3]], "fractional_positions": {"O": "0.7503 0.7601 0.7524; 0.2503 0.7601 0.7524; 0.7503 0.3209 0.7359; 0.2503 0.3209 0.7359; 0.2503 0.0559 0.6735; 0.7503 0.0559 0.6735; 0.0003 0.2250 0.6691; 0.5003 0.2250 0.6691; 0.7502 0.4747 0.6656; 0.2502 0.4747 0.6656; 0.7502 0.7168 0.6025; 0.2502 0.7168 0.6025; 0.7503 0.3001 0.6015; 0.2503 0.3001 0.6015; 0.0002 0.5517 0.5999; 0.5002 0.5517 0.5999; 0.0003 0.9710 0.5985; 0.5003 0.9710 0.5985; 0.0002 0.7977 0.5353; 0.5002 0.7977 0.5353; 0.0002 0.2114 0.5340; 0.5002 0.2114 0.5340; 0.7502 0.4605 0.5328; 0.2502 0.4605 0.5328; 0.7502 0.0454 0.5314; 0.2502 0.0454 0.5314; 0.2502 0.7049 0.4686; 0.7502 0.7049 0.4686; 0.7502 0.2897 0.4672; 0.2502 0.2897 0.4672; 0.5002 0.5389 0.4660; 0.0002 0.5389 0.4660; 0.0002 0.9526 0.4647; 0.5002 0.9526 0.4647; 0.0003 0.7793 0.4015; 0.5003 0.7793 0.4015; 0.5002 0.1986 0.4001; 0.0002 0.1987 0.4001; 0.7502 0.4502 0.3985; 0.2502 0.4502 0.3985; 0.2502 0.0336 0.3975; 0.7502 0.0336 0.3975; 0.7502 0.2756 0.3344; 0.2502 0.2755 0.3344; 0.0002 0.5253 0.3310; 0.5002 0.5253 0.3309; 0.7502 0.6944 0.3265; 0.2502 0.6944 0.3265; 0.7502 0.4294 0.2641; 0.2502 0.4293 0.2641; 0.2502 0.9901 0.2476; 0.7502 0.9899 0.2476", "Ti": "0.0003 0.7518 0.7364; 0.5003 0.7518 0.7364; 0.7503 0.5071 0.7282; 0.2503 0.5071 0.7282; 0.2503 0.2626 0.6729; 0.7503 0.2626 0.6729; 0.0003 0.0149 0.6592; 0.5003 0.0149 0.6592; 0.0003 0.7577 0.6071; 0.5003 0.7577 0.6071; 0.7502 0.5081 0.5969; 0.2502 0.5081 0.5969; 0.7503 0.2536 0.5370; 0.2503 0.2536 0.5369; 0.0002 0.0039 0.5278; 0.5002 0.0039 0.5278; 0.0002 0.7464 0.4722; 0.5002 0.7464 0.4722; 0.7502 0.4966 0.4631; 0.2502 0.4966 0.4631; 0.7503 0.2423 0.4031; 0.2503 0.2423 0.4031; 0.0002 0.9926 0.3929; 0.5002 0.9926 0.3929; 0.0003 0.7354 0.3408; 0.5002 0.7354 0.3408; 0.7502 0.4877 0.3271; 0.2502 0.4876 0.3271; 0.7502 0.2433 0.2718; 0.2502 0.2431 0.2718; 0.5002 0.9985 0.2636; 0.0002 0.9985 0.2636", "N": "0.5003 0.5630 0.7353; 0.0003 0.5630 0.7353; 0.0002 0.8199 0.6729; 0.5002 0.8199 0.6729; 0.5002 0.9304 0.3271; 0.0002 0.9304 0.3271; 0.0002 0.1872 0.2647; 0.5002 0.1872 0.2647"}}, "run_times": ["a crystal's r²SCAN+rVV10 relaxation in VASP, with steps from PET-MAD, 2 runs (6 atoms): 218 to 370 s each on 8 vCPUs (AMD EPYC, Intel Xeon).", "a search of the faces with the learned potential PET-MAD, 5 runs (48 to 92 atoms): 170 to 978 s each on 16 vCPUs (AMD EPYC, Intel Xeon).", "a film's r²SCAN+rVV10 relaxation in VASP, with steps from PET-MAD (48 atoms): 878 s on 16 vCPUs (AMD EPYC).", "a film's r²SCAN+rVV10 relaxation in VASP, with steps from PET-MAD, 8 runs (92 atoms): 1,022 to 2,419 s each on 32 vCPUs (AMD EPYC, Intel Xeon).", "relaxations with the learned potential PET-MAD (92 atoms): 54 s on 8 vCPUs (AMD EPYC).", "a film's single points in VASP, in r²SCAN+rVV10, r²SCAN, PBEsol and the LDA, with Bader's charges by critic2 (92 atoms): 3,421 s on 32 vCPUs (AMD EPYC).", "a film's one-shot HSE06 single point in VASP, after one in r²SCAN+rVV10 (92 atoms): 3,544 s on 32 vCPUs (AMD EPYC).", "a crystal's single points in VASP, in r²SCAN+rVV10, r²SCAN, PBEsol and the LDA, with Bader's charges by critic2, 4 runs (6 to 12 atoms): 139 to 361 s each on 8 vCPUs (AMD EPYC).", "a crystal's one-shot HSE06 single point in VASP, after one in r²SCAN+rVV10 (12 atoms): 344 s on 16 vCPUs (AMD EPYC).", "a crystal's one-shot HSE06 single point in VASP, after one in r²SCAN+rVV10, 3 runs (6 atoms): 133 to 351 s each on 8 vCPUs (AMD EPYC).", "a film's single points in VASP, in r²SCAN+rVV10, r²SCAN, PBEsol and the LDA, with Bader's charges by critic2 (48 atoms): 1,056 s on 16 vCPUs (AMD EPYC).", "a film's one-shot HSE06 single point in VASP, after one in r²SCAN+rVV10 (48 atoms): 1,343 s on 16 vCPUs (Intel Xeon).", "a crystal's r²SCAN+rVV10 relaxation in VASP, with steps from PET-MAD, 2 runs (12 to 24 atoms): 394 to 976 s each on 16 vCPUs (AMD EPYC, Intel Xeon).", "a molecule's r²SCAN+rVV10 relaxation in VASP, and its single points in the other functionals, 2 runs (3 to 4 atoms): 344 to 457 s each on 16 vCPUs (AMD EPYC, Intel Xeon)."]}